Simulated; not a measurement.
{"formula": "WMoSe3S", "space_group": "P-6m2", "property": "second-order optical susceptibility", "method": {"name": "r²SCAN perturbation theory to third order, for the electrons at low frequency with the ions held, on the structure from r²SCAN+rVV10", "program": "The DFT code, with our own scripts for the figures over directions", "known_error": "In our tests on CdTe, ZnGeP₂, GaAs and ZnO, whose gaps in r²SCAN are under 1.5 eV, the largest entries were 1.2, 1.2, 1.35 and 3.2 times those measured with infrared light (ZnO's by Zu et al., arXiv:2304.14532), and a smaller entry was far rougher."}, "notes": ["The response has local fields but no excitons, and keeps r²SCAN's own gap, which is about 1.1 eV on its k-mesh, though a mesh can miss the band edges.", "d is half of χ⁽²⁾, in Voigt's notation with x along a and z along c. Symmetry, and Kleinman's at low frequency, gives the entries that aren't listed, and all change sign in the inverted crystal.", "A powder's d is Kurtz and Perry's root mean square over orientations, which ignores phase matching. The largest d is a size, without its sign.", "A direction in square brackets is a lattice vector's.", "The values leave out spin–orbit coupling."], "caution": "The crystal's structure or ground state is in some doubt; see the notes after the results.", "structure": {"cell": {"a": 3.267, "c": 25.942}, "sites": [["W", "1a", 0, 0, 0], ["W", "1b", 0, 0, 0.5], ["Mo", "2h", "1/3", "2/3", 0.2458], ["Se", "2g", 0, 0, 0.1814], ["Se", "2g", 0, 0, 0.3102], ["Se", "2h", "1/3", "2/3", 0.4353], ["S", "2h", "1/3", "2/3", 0.059]], "relaxed_in": "r²SCAN+rVV10", "starting_structure": "a calculated one from the Alexandria database"}, "values": {"powder_d_pm_per_V": 12.9, "largest_d_with_pump_and_harmonic_polarised_alike_pm_per_V": 18.7, "light_polarised_for_that_d": "along [1 −1 0]", "d_pm_per_V": {"d22": -18.7}, "refractive_indices_for_light_polarised": {"across c": 3.869, "along c": 2.506}, "miller_ratio_pm_per_V": 0.01}, "ground_state": {"method": "r²SCAN+rVV10", "program": "dft", "energy_above_hull_meV_per_atom": 11, "magnetic_order": "none"}, "notes_on_the_results": {"notes": ["Miller's ratio is the powder's d over the cube of the mean linear susceptibility. The run bounds its own numerical error at 0.01 pm/V in an entry of d.", "The remaining notes are on the crystal's structure and ground state.", "The crystal's relaxation began in space group P3m1 with 12 atoms in the primitive cell, and ended within 0.03 Å of the higher symmetry of space group P-6m2.", "At its size, the gap in r²SCAN+rVV10 is typically 20 to 40% too narrow, by our tests, and can be under half the real one."]}, "run_times": {"this_property": ["r²SCAN DFPT Raman tensors and χ⁽²⁾ with their ground state (12 atoms, 49 k-points, 512-point k-mesh for the density and further k-points of its own for the field's response): 14 min on 16 vCPUs (Intel Xeon)."]}}